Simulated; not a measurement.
{"formula": "ZnSnSbP", "space_group": "Cc", "property": "band gap", "method": {"name": "HSE06, without phonons or spin–orbit coupling, but for the values that name the coupling", "program": "dft"}, "notes": ["The change that spin–orbit coupling makes to the gap is from HSE06 made self-consistent with it.", "In our tests on 16 gaps under 4 eV, HSE06 with the coupling was 0.2 eV narrower than measured on average, and it can be 1 eV narrower in an ionic crystal."], "structure": {"cell": {"a": 8.429, "b": 8.43, "c": 7.268, "beta": 125.34}, "sites": [["Zn", "4a", 0, 0.1494, 0], ["Sn", "4a", 0.0377, 0.3885, 0.5006], ["Sb", "4a", 0.1315, 0.1097, 0.7513], ["P", "4a", 0.1564, 0.3652, 0.2498]], "relaxed_in": "r²SCAN+rVV10", "starting_structure": "a calculated one from the Open Quantum Materials Database"}, "values": {"band_gap_eV": 0.93, "gap_type": "direct", "valence_top_at": "Γ", "conduction_bottom_at": "Γ", "least_direct_gap_eV": 0.93, "band_gap_with_spin_orbit_eV": 0.85, "least_direct_gap_with_spin_orbit_eV": 0.85}, "ground_state": {"method": "r²SCAN+rVV10", "program": "dft", "energy_above_hull_meV_per_atom": 24, "band_gap_eV": 0.59, "band_gap_with_spin_orbit_eV": 0.53, "magnetic_order": "none"}, "notes_on_the_results": {"on_the_method": {"known_error": "In our tests on 27 semiconductors to which it gave under 1 eV, HSE06 missed the measured gap by 0.2 eV on average."}}, "run_times": {"this_property": ["HSE06 single point with band energies (8 atoms, 75 k-points, bands at 4 k-points): 1.9 min on 16 vCPUs (AMD EPYC).", "HSE06 single point (8 atoms, 16 k-points): 21 s on 16 vCPUs (AMD EPYC).", "HSE06+SOC single point (8 atoms, 16 k-points): 1.7 min on 16 vCPUs (Intel Xeon).", "Together these used 63 vCPU-minutes."]}}